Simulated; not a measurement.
{"material": "amorphous SiO₂/largely crystalline HfO₂ with an oxide layer of 50% Lu and 50% Nd", "family": "dipole layers between amorphous silica and largely crystalline hafnia", "design": {"dopant": "Lu", "codopant": "Nd", "share": 50}, "added_cations_1e14_per_cm2": {"Lu": 3.63, "Nd": 3.63}, "method": "Learned potentials made this structure. NEP89 quenched the two films, and PET-MAD relaxed them, and then, with every mass set to 25 u, melted the middle of the stack at 5000 K, held it at 3200 K for 4.5 ps, cooled it to 1400 K in 9 ps and then to 100 K, and relaxed it. r²SCAN in our DFT code at 500 eV (PAW, Γ point, dipole correction) then relaxed it for up to 12 steps, towards 0.12 eV/Å. Atoms tagged 0 stayed where the potentials put them, and those tagged 2 moved as one body. The undoped stacks' and crystalline oxides' values were calculated beforehand in our DFT code, with the same PAW files. A threshold shift is the vacuum step of a blank, which is the same stack with a layer of HfO₂, less this stack's. The learned potential is poor for open 4f shells, so it melted La in place of Nd, and only the DFT relaxation tells the two apart. There Nd is trivalent, with its 4f electrons held in the core, so their levels are left out of the gap.", "check_against_measurements": "This method missed its check: for six elements, differences between mean shifts were 0.32 V off, where 0.25 was allowed and predicting no change gives 0.44. That supports a large change's direction, and not its size. The other quantities are unchecked. No measured shift was compared for Lu. No measured shift was compared for Nd.", "limits": "There is no silicon channel, gate metal or fixed charge, and the layer was put at the interface by hand. The potentials have no explicit long-range electrostatics. PET-MAD's energies favour large dipoles more than r²SCAN's do, so it probably exaggerates differences between layers. The slab's free faces can set its gap. The melt's height is fixed by an assumed volume for each oxide, which the added thickness mostly repeats.", "note": "This is one small glass. Its step scatters from glass to glass by 0.6 to 1.2 V, depending on the layer, so only the mean of many is a prediction. A state's shares are as our DFT code divides it among the atoms, and another division would give other shares.", "caution": "Some of these results are doubtful; see the notes after them.", "zero_of_the_shifts": "The blank only adds HfO₂ to HfO₂, which should shift nothing, yet its vacuum step lies 0.26 ± 0.05 V from that of the stack with no layer, for an unknown cause. So the zero of these shifts is unsure by about that much, and those from the blank were mostly more negative than the measured ones.", "threshold_shift_of_all_cells_V": {"mean": -0.295, "standard_error": 0.064, "cells": 128, "mean_from_the_stack_with_no_layer": -0.03}, "r2SCAN": {"vacuum_step_hafnia_less_silica_eV": -1.368, "slab_gap_eV": 3.671, "highest_filled_state_shares": {"O": 0.94, "Si": 0.0, "Hf": 0.03, "Nd": 0.02, "Lu": 0.01}, "lowest_empty_state_shares": {"O": 0.39, "Si": 0.01, "Hf": 0.59, "Nd": 0.01, "Lu": 0.0}, "threshold_shift_V": 0.002, "largest_force_left_eV_per_angstrom": 0.074, "dopants": {"Lu": {"effective_coordination_number": 6.0, "oxygen_bond_angstrom": 2.258, "share_of_its_oxygens_on_Si": 0.5, "share_of_its_oxygens_on_Hf": 0.71}, "Nd": {"effective_coordination_number": 5.51, "oxygen_bond_angstrom": 2.383, "share_of_its_oxygens_on_Si": 0.3, "share_of_its_oxygens_on_Hf": 0.78}}, "Si_O_Si_bridges": 38, "oxygens_on_one_Si": 20, "O_O_bonds": 0}, "structure_from_the_learned_potentials": {"cell_angstrom": [10.5, 10.5, 29.0], "elements": "O O O O O Si Si O Si Si Si Si O O O O O O Si O O O Si O Si Si O Si Si O O O O O O Si O O O O Si O O O O Si Si Si O O O Si Si Si O O O O O O O Si O O O Si O O Si Si O O Hf O O O Hf Hf O O O O Hf O O Hf O O Hf O Hf O O O Hf O O O O O Hf Hf O O O O O O O Hf O O O O O O O Hf Hf Hf Hf O O O O O Hf O O Hf Hf O O Hf Hf O O Hf Hf O Hf Hf O O O Nd O Lu Lu O O O O O O O Nd O Nd Nd Lu O Lu O", "tags": "00011101110100101100001110110011101000110001010010101100001001111000111112211211212111211122221112222112222221121112112221112222221211211211122111111111111111111111", "positions_angstrom": [[0.65, 7.372, 8.545], [7.923, 1.244, 8.774], [8.606, 9.774, 5.761], [1.521, 3.192, 16.681], [2.004, 8.384, 16.286], [7.47, 7.037, 9.944], [7.054, 9.508, 6.203], [6.65, 8.369, 10.401], [8.207, 2.832, 9.136], [5.03, 6.244, 14.124], [3.577, 5.791, 7.136], [2.426, 3.639, 15.405], [9.646, 9.429, 8.068], [1.666, 3.479, 5.209], [9.02, 7.577, 10.107], [0.365, 2.667, 7.307], [4.54, 4.604, 10.389], [10.454, 1.072, 11.087], [6.63, 6.561, 6.939], [2.725, 1.775, 6.83], [2.504, 6.864, 6.536], [7.392, 6.573, 8.383], [4.324, 7.828, 11.869], [7.806, 3.593, 13.894], [6.106, 4.308, 10.888], [6.426, 0.661, 8.511], [5.673, 0.35, 9.889], [0.101, 2.722, 11.224], [10.016, 9.482, 6.5], [9.395, 3.806, 5.436], [9.479, 3.184, 10.082], [2.296, 5.485, 11.333], [4.762, 9.385, 11.782], [0.58, 0.2, 6.317], [7.174, 0.008, 12.045], [1.262, 1.297, 7.32], [8.175, 3.65, 7.749], [7.003, 2.709, 5.51], [6.964, 5.734, 10.819], [4.031, 7.177, 10.398], [0.353, 3.848, 6.16], [1.536, 0.612, 8.749], [5.041, 6.431, 7.227], [2.476, 0.351, 11.235], [3.737, 4.37, 6.39], [8.017, 5.068, 20.269], [5.783, 1.675, 5.819], [3.136, 2.977, 5.825], [6.853, 3.31, 9.883], [4.432, 2.27, 5.092], [1.64, 3.033, 10.98], [7.929, 3.869, 6.162], [3.356, 5.717, 10.111], [1.189, 0.268, 10.321], [6.676, 9.743, 7.776], [6.801, 7.912, 6.034], [5.627, 1.62, 7.453], [6.175, 0.134, 5.377], [5.443, 7.104, 12.774], [0.434, 5.36, 6.777], [0.163, 8.031, 6.084], [10.154, 8.414, 9.261], [0.489, 9.255, 10.365], [4.282, 7.205, 15.198], [10.248, 6.732, 20.383], [0.928, 6.899, 6.99], [2.892, 5.455, 8.567], [7.207, 5.324, 6.052], [6.157, 9.803, 11.038], [9.278, 2.872, 14.028], [10.18, 3.297, 12.716], [0.376, 7.108, 13.746], [4.698, 1.12, 15.967], [1.471, 0.147, 21.895], [10.215, 8.252, 23.905], [0.865, 6.441, 17.988], [0.97, 10.217, 16.29], [3.218, 1.564, 22.379], [2.878, 9.267, 19.006], [10.151, 9.513, 19.547], [6.719, 0.194, 23.85], [9.608, 3.498, 15.52], [10.216, 6.812, 22.382], [8.907, 6.196, 16.398], [4.974, 9.707, 16.856], [6.435, 2.762, 18.68], [4.966, 7.927, 22.092], [3.155, 6.332, 20.247], [3.866, 8.103, 16.913], [6.741, 1.256, 15.713], [4.967, 9.4, 23.48], [8.478, 5.398, 21.896], [3.217, 0.194, 23.852], [8.464, 7.924, 22.094], [2.913, 2.63, 18.287], [6.899, 4.024, 17.256], [3.094, 1.366, 20.124], [6.713, 8.253, 23.908], [4.967, 2.678, 22.088], [6.719, 5.443, 23.851], [4.968, 4.15, 23.479], [1.45, 10.472, 19.763], [1.443, 1.045, 18.052], [10.22, 5.443, 23.855], [3.218, 5.445, 23.853], [3.218, 8.254, 23.906], [8.478, 0.147, 21.896], [1.47, 5.397, 21.896], [10.22, 0.192, 23.853], [1.282, 5.629, 19.687], [8.261, 1.911, 18.358], [8.468, 2.675, 22.093], [4.418, 3.958, 18.923], [6.703, 1.223, 20.242], [6.317, 5.631, 14.793], [1.467, 7.925, 22.095], [9.971, 8.822, 16.7], [1.985, 6.183, 13.252], [3.216, 6.814, 22.381], [6.715, 6.814, 22.382], [1.468, 9.4, 23.481], [9.154, 4.684, 19.242], [7.048, 6.468, 20.159], [8.909, 1.309, 13.835], [4.972, 0.151, 21.895], [10.219, 3.003, 23.903], [8.468, 9.398, 23.481], [6.716, 3.004, 23.904], [1.47, 2.675, 22.092], [1.47, 4.149, 23.48], [8.623, 0.429, 19.74], [3.22, 3.003, 23.905], [9.838, 0.95, 16.542], [4.979, 5.659, 19.688], [6.717, 1.565, 22.38], [2.838, 0.421, 15.742], [6.732, 4.064, 20.217], [8.471, 4.149, 23.48], [8.143, 10.429, 16.386], [8.04, 9.314, 14.813], [7.805, 4.745, 15.696], [10.219, 1.562, 22.379], [4.969, 5.4, 21.894], [1.917, 5.228, 15.126], [3.829, 3.092, 16.188], [9.344, 9.565, 13.103], [10.272, 1.488, 20.247], [6.718, 1.726, 13.412], [3.4, 3.405, 12.188], [7.696, 9.706, 18.307], [2.936, 7.886, 12.729], [4.729, 1.189, 13.916], [3.918, 5.213, 13.474], [0.701, 10.156, 14.31], [5.714, 3.376, 12.162], [1.465, 3.716, 19.159], [9.11, 7.586, 18.501], [4.87, 7.028, 18.278], [4.948, 10.112, 19.46], [2.823, 10.351, 13.406], [10.203, 2.788, 17.748], [2.365, 2.928, 13.949], [0.403, 6.89, 15.938], [4.878, 1.564, 18.054]]}, "structure_after_r2SCAN": {"cell_angstrom": [10.5, 10.5, 29.0], "elements": "O O O O O Si Si O Si Si Si Si O O O O O O Si O O O Si O Si Si O Si Si O O O O O O Si O O O O Si O O O O Si Si Si O O O Si Si Si O O O O O O O Si O O O Si O O Si Si O O Hf O O O Hf Hf O O O O Hf O O Hf O O Hf O Hf O O O Hf O O O O O Hf Hf O O O O O O O Hf O O O O O O O Hf Hf Hf Hf O O O O O Hf O O Hf Hf O O Hf Hf O O Hf Hf O Hf Hf O O O Nd O Lu Lu O O O O O O O Nd O Nd Nd Lu O Lu O", "tags": "00011101110100101100001110110011101000110001010010101100001001111000111112211211212111211122221112222112222221121112112221112222221211211211122111111111111111111111", "positions_angstrom": [[0.65, 7.372, 8.545], [7.923, 1.244, 8.774], [8.606, 9.774, 5.761], [1.374, 3.223, 16.508], [1.871, 8.489, 15.836], [7.467, 7.034, 9.934], [7.054, 9.508, 6.203], [6.619, 8.357, 10.35], [8.21, 2.834, 9.123], [4.881, 6.166, 14.021], [3.577, 5.791, 7.136], [2.243, 3.729, 15.24], [9.646, 9.429, 8.068], [1.666, 3.479, 5.209], [9.007, 7.61, 10.115], [0.365, 2.667, 7.307], [4.544, 4.572, 10.336], [10.423, 1.092, 11.044], [6.63, 6.561, 6.939], [2.725, 1.775, 6.83], [2.504, 6.864, 6.536], [7.392, 6.573, 8.383], [4.286, 7.739, 11.783], [7.759, 3.664, 13.683], [6.094, 4.325, 10.858], [6.426, 0.661, 8.511], [5.587, 0.326, 9.835], [0.13, 2.752, 11.131], [10.016, 9.482, 6.5], [9.395, 3.806, 5.436], [9.525, 3.194, 9.982], [2.172, 5.479, 11.158], [4.717, 9.31, 11.747], [0.58, 0.2, 6.317], [7.112, 0.023, 11.914], [1.262, 1.297, 7.32], [8.175, 3.65, 7.749], [7.003, 2.709, 5.51], [6.975, 5.735, 10.803], [4.046, 7.125, 10.307], [0.353, 3.848, 6.16], [1.536, 0.612, 8.749], [5.041, 6.431, 7.227], [2.452, 0.354, 11.272], [3.737, 4.37, 6.39], [7.902, 5.023, 19.898], [5.783, 1.675, 5.819], [3.136, 2.977, 5.825], [6.872, 3.299, 9.896], [4.432, 2.27, 5.092], [1.681, 2.96, 10.883], [7.929, 3.869, 6.162], [3.348, 5.66, 10.085], [1.189, 0.294, 10.321], [6.676, 9.743, 7.776], [6.801, 7.912, 6.034], [5.627, 1.62, 7.453], [6.175, 0.134, 5.377], [5.385, 7.006, 12.69], [0.434, 5.36, 6.777], [0.163, 8.031, 6.084], [10.156, 8.417, 9.258], [0.459, 9.281, 10.375], [4.157, 7.179, 15.055], [10.05, 6.655, 20.017], [0.928, 6.899, 6.99], [2.892, 5.455, 8.567], [7.207, 5.324, 6.052], [6.078, 9.767, 10.968], [9.231, 2.956, 13.824], [10.161, 3.428, 12.554], [0.261, 7.081, 13.447], [4.525, 1.22, 15.658], [1.314, 0.098, 21.524], [10.059, 8.203, 23.534], [0.771, 6.509, 17.666], [0.806, 10.302, 15.949], [3.062, 1.515, 22.008], [2.714, 9.224, 18.601], [10.004, 9.465, 19.255], [6.563, 0.145, 23.479], [9.534, 3.561, 15.329], [10.06, 6.763, 22.011], [8.771, 6.295, 16.193], [4.771, 9.754, 16.557], [6.292, 2.743, 18.38], [4.81, 7.878, 21.72], [3.017, 6.32, 19.898], [3.652, 8.166, 16.704], [6.561, 1.2, 15.386], [4.811, 9.351, 23.109], [8.322, 5.349, 21.525], [3.061, 0.145, 23.48], [8.308, 7.875, 21.723], [2.764, 2.642, 18.033], [6.813, 4.017, 17.014], [2.963, 1.293, 19.78], [6.557, 8.204, 23.537], [4.811, 2.629, 21.717], [6.562, 5.394, 23.48], [4.811, 4.1, 23.108], [1.297, 10.406, 19.404], [1.279, 1.03, 17.746], [10.064, 5.394, 23.484], [3.061, 5.396, 23.482], [3.062, 8.205, 23.535], [8.322, 0.098, 21.525], [1.313, 5.348, 21.525], [10.063, 0.143, 23.482], [1.151, 5.639, 19.342], [8.067, 1.809, 18.006], [8.311, 2.626, 21.722], [4.276, 3.972, 18.592], [6.532, 1.176, 19.897], [6.154, 5.553, 14.708], [1.31, 7.876, 21.724], [9.838, 8.903, 16.437], [1.84, 6.054, 13.048], [3.06, 6.766, 22.01], [6.559, 6.765, 22.011], [1.311, 9.35, 23.11], [9.039, 4.552, 18.895], [6.974, 6.433, 19.744], [8.855, 1.405, 13.553], [4.816, 0.102, 21.524], [10.063, 2.954, 23.532], [8.312, 9.349, 23.11], [6.559, 2.955, 23.533], [1.314, 2.626, 21.72], [1.314, 4.1, 23.109], [8.448, 0.358, 19.395], [3.063, 2.954, 23.534], [9.673, 0.993, 16.203], [4.855, 5.667, 19.34], [6.56, 1.516, 22.009], [2.692, 0.517, 15.463], [6.606, 4.032, 19.91], [8.314, 4.1, 23.109], [8.033, 10.38, 16.081], [7.999, 9.346, 14.482], [7.742, 4.786, 15.494], [10.062, 1.513, 22.008], [4.812, 5.351, 21.523], [1.772, 5.314, 15.016], [3.678, 3.16, 15.94], [9.297, 9.714, 12.748], [10.094, 1.462, 19.85], [6.66, 1.765, 13.232], [3.435, 3.085, 12.222], [7.52, 9.607, 18.016], [2.871, 7.768, 12.596], [4.482, 1.36, 13.556], [3.799, 5.122, 13.362], [0.622, 10.196, 13.96], [5.704, 3.405, 12.126], [1.346, 3.709, 18.945], [8.973, 7.595, 18.191], [4.756, 7.133, 18.046], [4.796, 10.16, 19.068], [2.803, 10.061, 13.321], [10.049, 2.758, 17.588], [2.082, 3.059, 13.793], [0.257, 6.992, 15.622], [4.726, 1.578, 17.74]]}, "notes_on_the_results": {"known_limit": "Where our DFT code holds a lanthanide's 4f shell in the core, it uses pslibrary's PAW files with an added f projector. That projector was set by agreement with VASP, so a repeat in VASP isn't wholly independent. "}, "run_times": ["melt and quench of 2 cells with the learned potential PET-MAD, 64 runs (164 atoms): 2,451 to 6,297 s each on 4 vCPUs (AMD EPYC, Intel Xeon).", "r²SCAN relaxation in our DFT code, 128 runs (164 atoms): 128 to 1,250 s each on 16 vCPUs (AMD EPYC, Intel Xeon).", "HSE06 single point in our DFT code, 4 runs (164 atoms): 422 to 1,020 s each on 16 vCPUs (AMD EPYC, Intel Xeon)."]}